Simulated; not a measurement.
{"formula": "Bi4MgO8", "space_group": "P1", "property": "second-order optical susceptibility", "method": {"name": "r²SCAN perturbation theory to third order, for the electrons at low frequency with the ions held", "program": "The DFT code, with our own scripts for the figures over directions", "known_error": "In our tests on 17 crystals with gaps over 1.5 eV in r²SCAN, a main entry was typically 15% from the one measured with infrared light and at worst 3 times it, in NaNO₂, and small entries were far rougher."}, "notes": ["The response has local fields but no excitons, and keeps r²SCAN's own gap, which is about 1.5 eV on its k-mesh, though a mesh can miss the band edges.", "d is half of χ⁽²⁾, in Voigt's notation with x along a and y in the plane of a and b. Symmetry, and Kleinman's at low frequency, gives the entries that aren't listed, and all change sign in the inverted crystal.", "A powder's d is Kurtz and Perry's root mean square over orientations, which ignores phase matching. The largest d is a size, without its sign.", "A direction in square brackets is a lattice vector's.", "Where a cation has a lone pair, as Pb, Bi and Sn can, r²SCAN can greatly overstate the polar distortion, as it did in PbTiO₃ and Sn₂P₂S₆.", "The tests that give the known error had no compound of Bi.", "The values leave out spin–orbit coupling.", "The remaining notes are on the crystal's structure and ground state.", "The gap in r²SCAN is typically 20 to 30% too narrow, by our tests."], "caution": "The crystal's structure or ground state is in some doubt; see the notes after the results.", "values": {"powder_d_pm_per_V": 20.6, "largest_d_with_pump_and_harmonic_polarised_alike_pm_per_V": 34.8, "light_polarised_for_that_d": "along [1 2 −1]", "d_pm_per_V": {"d22": 27.5, "d33": -22.1, "d11": 16.9, "d32": -11.9, "d16": 8.97, "d31": 5.12, "d14": -2.53, "d13": -2.39, "d12": 0.29, "d23": 0.1}, "refractive_indices_for_light_polarised": {"at θ = 80° from z and φ = 30° from x": 2.305, "at θ = 80° from z and φ = −62° from x": 2.418, "at θ = 14° from z and φ = 165° from x": 2.569}, "miller_ratio_pm_per_V": 0.173}, "structure": {"cell": {"a": 5.727, "b": 6.18, "c": 6.468, "alpha": 107.2, "beta": 89.02, "gamma": 111.44}, "sites": [["Bi", "1a", 0, 0, 0], ["Bi", "1a", 0.2276, 0.4653, 0.6686], ["Bi", "1a", 0.4481, 0.9224, 0.2748], ["Bi", "1a", 0.7854, 0.5751, 0.418], ["Mg", "1a", 0.6563, 0.3473, 0.9085], ["O", "1a", 0.2316, 0.7715, 0.9631], ["O", "1a", 0.1725, 0.678, 0.4337], ["O", "1a", 0.2148, 0.144, 0.3088], ["O", "1a", 0.2825, 0.2472, 0.8786], ["O", "1a", 0.7888, 0.8629, 0.7025], ["O", "1a", 0.7382, 0.7039, 0.0953], ["O", "1a", 0.8313, 0.3641, 0.6438], ["O", "1a", 0.7713, 0.2083, 0.1083]], "relaxed_in": "r²SCAN", "starting_structure": "a calculated one from the Materials Project"}, "ground_state": {"method": "r²SCAN", "program": "dft", "energy_above_hull_meV_per_atom": 101, "magnetic_order": "none"}, "notes_on_the_results": {"notes": ["Miller's ratio is the powder's d over the cube of the mean linear susceptibility. The run bounds its own numerical error at 0.03 pm/V in an entry of d.", "The remaining notes are on the crystal's structure and ground state.", "The crystal's relaxation moved far from the starting structure.", "Another structure of this formula, one from the Materials Project in space group P-1, lies 12 meV per atom below the crystal."]}, "run_times": {"this_property": ["r²SCAN DFPT Raman tensors and χ⁽²⁾ with their ground state (13 atoms, 4×4×4 k-mesh, 252-point k-mesh for the density and further k-points of its own for the field's response): 16 min on 16 vCPUs (Intel Xeon)."]}}